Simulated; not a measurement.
{"formula": "YbRu3B2", "space_group": "P6/mmm", "property": "relaxed structure and formation energy", "method": {"name": "r²SCAN", "program": "our DFT code", "known_error": "On alloys and other crystals with few anions or none in our tests, it missed measured formation enthalpies by 0.05 eV per atom and volumes by 1.5% on average."}, "notes": ["A learned potential took the relaxation's first steps, and DFT finished it. No distortion of lower symmetry was looked for, except any that an order of spins or orbitals brings, so the crystal may be unstable against one.", "The values with spin–orbit coupling rest on a further run, with no atom moved and the spins started along c. All the others leave it out. In our tests on six compounds, our DFT code and VASP differed by 0.01 eV per atom on average in the coupling's effect on the formation energy.", "The hull is built from a list of measured and predicted phases of these elements, in the same method. Most of those were relaxed by a learned potential and then loosely by DFT, which in a few left the potential's cell as it was.", "In our tests the cohesive energies of 22 transition metals missed by 0.4 eV per atom on average, and a compound carries its elements' errors in proportion.", "The states at the Fermi level are averaged over about 0.1 eV.", "The formation energy is relative to fcc Yb, hcp Ru and α-rhombohedral B.", "Our list of phases has no other structure of this formula, so none was compared.", "r²SCAN binds trivalent Yb too weakly, by about 0.6 eV for each Yb atom beyond its usual error, and divalent YbCl₂ by 0.4, in our tests against measurement. It also puts Yb's filled 4f levels too high, which narrows the gap of a compound of divalent Yb or closes it.", "r²SCAN can give a metal moments that are too large, or that the real one lacks, and can choose the wrong order."], "caution": "Some of these results are doubtful; see the notes after them.", "values": {"formation_energy_eV_per_atom": -0.42, "energy_above_hull_meV_per_atom": 0, "cohesive_energy_eV_per_atom": 5.97, "band_gap_eV": 0.0, "states_at_fermi_level_per_eV_per_atom": 0.98, "unenhanced_sommerfeld_coefficient_mJ_per_K2_per_mol_of_atoms": 2.31, "density_g_per_cm3": 10.64, "volume_Å3_per_atom": 12.95, "magnetic_order": "ferromagnetic", "kind_of_order_is_decided_in_this_method": false, "net_moment_μB_per_formula_unit": 0.9, "formation_energy_with_spin_orbit_eV_per_atom": -0.434, "band_gap_with_spin_orbit_eV": 0.0, "states_at_fermi_level_with_spin_orbit_per_eV_per_atom": 1.4, "dimensions_of_bonding": 3, "is_polar": false, "nearest_neighbours_Å": {"Ru–B": 2.17, "Yb–Yb": 2.98}, "neighbours": {"Yb": "2 Yb at 2.98 Å, 12 Ru at 3.12 Å and 6 B at 3.17 Å", "Ru": "4 B at 2.17 Å, 6 Ru (4 at 2.74 and 2 at 2.98 Å) and 4 Yb at 3.12 Å", "B": "6 Ru at 2.17 Å and 3 Yb at 3.17 Å"}, "lowest_mixture_of_other_formulas": [{"formula": "Yb3Ru8B6", "space_group": "Fmmm", "share_of_atoms": 0.944, "formation_energy_eV_per_atom": -0.445, "structure_is_by_analogy": true}, {"formula": "Ru", "share_of_atoms": 0.056}], "energy_above_that_mixture_meV_per_atom": 0}, "measured": ["Measured at an unlisted temperature: a = 5.454 Å and c = 3.003 Å (Hiebl et al., Inorganic Chemistry, 1980; COD 4331432). The relaxed volume is 0.4% larger.", "Measured: volume 12.89 Å³/atom (diffraction)."], "structure": {"cell": {"a": 5.487, "c": 2.98}, "sites": [["Yb", "1a", 0, 0, 0], ["Ru", "3g", 0.5, 0, 0.5], ["B", "2c", "1/3", "2/3", 0]], "relaxed_in": "r²SCAN", "before_relaxation": {"source": "a measured one from the Crystallography Open Database", "space_group": "P6/mmm", "cell": {"a": 5.454, "c": 3.003}, "sites": [["Yb", "1a", 0, 0, 0], ["Ru", "3g", 0.5, 0, 0.5], ["B", "2c", "1/3", "2/3", 0]]}}, "notes_on_the_results": {"notes": ["The relaxed crystal is itself among the listed phases, one from the Materials Project, and the Materials Project or the COD lists a sample in its space group.", "The magnetic order is undecided, since the lowest states are too close to rank with confidence.", "Spin–orbit coupling's change in the states at the Fermi level is so large that it may come from a sharp peak in the density of states, and is then unreliable."]}, "run_times": {"relaxation_and_ground_state": ["Our DFT code, r²SCAN single point, 7 runs: from 7 s (6 atoms, 588 k-points, light settings) to 3.4 min (6 atoms, 2,000 k-points, spin-polarised) on 4 vCPUs (AMD EPYC), summing to 8.3 min.", "Our DFT code, r²SCAN single point, 6 runs (spin-polarised): from 26 s (24 atoms, 147 k-points, light settings) to 18 min (24 atoms, 144 k-points, light settings) on 16 vCPUs (AMD EPYC), summing to 32 min.", "Our DFT code, r²SCAN single point (12 atoms, 1,000 k-points, spin-polarised): 5.0 min on 32 vCPUs (AMD EPYC).", "Our DFT code, r²SCAN relaxation (6 atoms, 588 k-points, spin-polarised, 5 steps): 1.9 min on 4 vCPUs (AMD EPYC).", "Our DFT code, r²SCAN relaxation (24 atoms, 500 k-points, spin-polarised, 5 steps): 4.4 min on 16 vCPUs (AMD EPYC).", "Our DFT code, r²SCAN single point with band energies, with its SCF unconverged (6 atoms, 2,000 k-points, bands at 228 k-points, spin-polarised): 87 s on 16 vCPUs (AMD EPYC).", "Our DFT code, r²SCAN single point with band energies (6 atoms, 2,000 k-points, bands at 228 k-points, spin-polarised): 33 s on 16 vCPUs (AMD EPYC).", "Our DFT code, r²SCAN single point with density of states (6 atoms, 270 k-points, 2,160-point k-mesh for the density of states, spin-polarised): 48 s on 4 vCPUs (AMD EPYC).", "Our DFT code, r²SCAN+SOC single point with density of states (6 atoms, 270 k-points, 2,160-point k-mesh for the density of states): 64 s on 16 vCPUs (AMD EPYC).", "Together these used 14 vCPU-hours."]}}